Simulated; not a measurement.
{"material": "amorphous Si₂Y₂O₇ on GaN", "family": "amorphous insulators on GaN and silicon carbide", "design": {"channel": "GaN", "host": "Si", "guest": "Y", "share": 0.5, "nitrogen": 0}, "what": "one periodic stack of amorphous Si₂Y₂O₇ and GaN(0001), with two interfaces", "formula": "Ga120Y20H18N120O79Si20", "method": "Quenched from the melt with the learned potential PET-MAD, and partly relaxed in r²SCAN with the channel's inner planes held. The barriers use this stack's line-up, HSE06 edges for the channel, and dielectric-dependent PBE0 edges for the vibrating glass. The channel is two mirrored halves, whose backs are capped with hydrogen and face each other across a gap.", "check_against_measurements": {"summary": "Barriers for holes were compared with 18 photoemission values from three groups, mostly of simple oxides on GaN. A change of insulator within one group's values was 0.63 eV off, against 1.03 eV for predicting no change, but among the metal oxides alone it was hardly better than predicting no change. Barriers for electrons failed the same check (1.6 eV off, no better than no change), and oxynitrides, the interface's own dipole and the other properties are unchecked.", "properties": {"barrier for holes": {"bar": "missed, with an error in a change of 0.63 eV, where 0.5 was allowed and predicting no change gives 1.03", "least_change_taken_as_resolved": "0.65 eV"}}, "failed": {"barrier for electrons": "an error in a change of 1.63 eV, against a bar of 0.50 and 1.60 for predicting no change"}}, "known_limit": "Against 12 measured cases on GaN and SiC, ten of this method's conduction edges were within about 0.8 eV, as often high as low. MgO's was about 3 eV too low, and that of an oxide of Al and Ti 1.5 eV too high. So a change in the barrier for electrons between insulators was no better than predicting none.", "caveats": ["By our own rule, a cell is partly crystallised if its cations' strongest Bragg peak is over half a perfect crystal's. Glassy ones have 0.15 to 0.4 of it, and some lie between.", "The hybrid's gaps of these glasses can miss those of real films by about 2 eV either way. Silica's is 9.9 eV against a measured 8.9 (Afanas'ev and Stesmans, 2000), and MgO's barriers on GaN are 2.3 eV for holes and 0.1 for electrons, against a measured 1.2 and 2.8 (Supardan and colleagues, 2019)."], "against_photoemission": "This very pair wasn't compared. In the check's SiO₂ on GaN, the barrier for holes is within 0.1 eV of the median of 2 series of measurements (whose values span 1.2 eV). This design may miss by another amount.", "quench_ps": 13.8, "partly_crystallised": false, "strongest_bragg_peak_of_the_cations": 0.194, "barriers_ev": {"electrons": 2.742, "holes": 1.401}, "r2scan_gap_at_one_k_point_ev": 2.428, "largest_force_left_ev_angstrom": 0.082, "structure_from_learned_potential": {"lattice_angstrom": [[9.567, 5.524, 0.0], [-9.567, 5.524, 0.0], [0.0, 0.0, 46.902]], "sites_fractional": [["Ga", 0.0042, 0.5016, 0.599], ["Ga", 0.1687, 0.8382, 0.5988], ["Ga", 0.0029, 0.0058, 0.5973], ["Ga", 0.1714, 0.3384, 0.5958], ["Ga", 0.3431, 0.6741, 0.5989], ["Ga", 0.3357, 0.1694, 0.5994], ["Ga", 0.5041, 0.5003, 0.5966], ["Ga", 0.6717, 0.8378, 0.5968], ["Ga", 0.4935, 0.9942, 0.5972], ["Ga", 0.6639, 0.3337, 0.5984], ["Ga", 0.8388, 0.6735, 0.5985], ["Ga", 0.8336, 0.1722, 0.5994], ["N", 0.1729, 0.6704, 0.5865], ["N", 0.332, 0.0035, 0.5841], ["N", 0.1708, 0.1702, 0.5846], ["N", 0.3387, 0.5067, 0.5839], ["N", 0.5043, 0.8343, 0.5833], ["N", 0.4998, 0.3334, 0.5836], ["N", 0.6706, 0.6687, 0.5847], ["N", 0.8365, 0.0074, 0.5849], ["N", 0.6625, 0.1652, 0.5856], ["N", 0.8345, 0.5022, 0.586], ["N", 0.0007, 0.8373, 0.5835], ["N", 0.0022, 0.3346, 0.5841], ["Ga", 0.1678, 0.6673, 0.5437], ["Ga", 0.3328, 0.0007, 0.5429], ["Ga", 0.1677, 0.1667, 0.5428], ["Ga", 0.3343, 0.5015, 0.5425], ["Ga", 0.5, 0.833, 0.5423], ["Ga", 0.4995, 0.3326, 0.5425], ["Ga", 0.6676, 0.6669, 0.5428], ["Ga", 0.8341, 0.0016, 0.543], ["Ga", 0.666, 0.1662, 0.5434], ["Ga", 0.8334, 0.5004, 0.5435], ["Ga", 1.0, 0.8337, 0.5426], ["Ga", 0.9998, 0.3332, 0.5428], ["N", 0.0, 0.5, 0.5292], ["N", 0.1667, 0.8333, 0.5292], ["N", 0.0, 0.0, 0.5292], ["N", 0.1667, 0.3333, 0.5292], ["N", 0.3333, 0.6667, 0.5292], ["N", 0.3333, 0.1667, 0.5292], ["N", 0.5, 0.5, 0.5292], ["N", 0.6667, 0.8333, 0.5292], ["N", 0.5, 0.0, 0.5292], ["N", 0.6667, 0.3333, 0.5292], ["N", 0.8333, 0.6667, 0.5292], ["N", 0.8333, 0.1667, 0.5292], ["Ga", 0.0, 0.5, 0.4875], ["Ga", 0.1667, 0.8333, 0.4875], ["Ga", 0.0, 0.0, 0.4875], ["Ga", 0.1667, 0.3333, 0.4875], ["Ga", 0.3333, 0.6667, 0.4875], ["Ga", 0.3333, 0.1667, 0.4875], ["Ga", 0.5, 0.5, 0.4875], ["Ga", 0.6667, 0.8333, 0.4875], ["Ga", 0.5, 0.0, 0.4875], ["Ga", 0.6667, 0.3333, 0.4875], ["Ga", 0.8333, 0.6667, 0.4875], ["Ga", 0.8333, 0.1667, 0.4875], ["N", 0.1667, 0.6667, 0.4738], ["N", 0.3333, 1.0, 0.4738], ["N", 0.1667, 0.1667, 0.4738], ["N", 0.3333, 0.5, 0.4738], ["N", 0.5, 0.8333, 0.4738], ["N", 0.5, 0.3333, 0.4738], ["N", 0.6667, 0.6667, 0.4738], ["N", 0.8333, 1.0, 0.4738], ["N", 0.6667, 0.1667, 0.4738], ["N", 0.8333, 0.5, 0.4738], ["N", 0.0, 0.8333, 0.4738], ["N", 1.0, 0.3333, 0.4738], ["Ga", 0.1667, 0.6667, 0.4321], ["Ga", 0.3333, 1.0, 0.4321], ["Ga", 0.1667, 0.1667, 0.4321], ["Ga", 0.3333, 0.5, 0.4321], ["Ga", 0.5, 0.8333, 0.4321], ["Ga", 0.5, 0.3333, 0.4321], ["Ga", 0.6667, 0.6667, 0.4321], ["Ga", 0.8333, 1.0, 0.4321], ["Ga", 0.6667, 0.1667, 0.4321], ["Ga", 0.8333, 0.5, 0.4321], ["Ga", 0.0, 0.8333, 0.4321], ["Ga", 1.0, 0.3333, 0.4321], ["N", 0.0, 0.5, 0.4184], ["N", 0.1667, 0.8333, 0.4184], ["N", 0.0, 0.0, 0.4184], ["N", 0.1667, 0.3333, 0.4184], ["N", 0.3333, 0.6667, 0.4184], ["N", 0.3333, 0.1667, 0.4184], ["N", 0.5, 0.5, 0.4184], ["N", 0.6667, 0.8333, 0.4184], ["N", 0.5, 0.0, 0.4184], ["N", 0.6667, 0.3333, 0.4184], ["N", 0.8333, 0.6667, 0.4184], ["N", 0.8333, 0.1667, 0.4184], ["Ga", 0.0, 0.5, 0.3767], ["Ga", 0.1667, 0.8333, 0.3767], ["Ga", 0.0, 0.0, 0.3767], ["Ga", 0.1667, 0.3333, 0.3767], ["Ga", 0.3333, 0.6667, 0.3767], ["Ga", 0.3333, 0.1667, 0.3767], ["Ga", 0.5, 0.5, 0.3767], ["Ga", 0.6667, 0.8333, 0.3767], ["Ga", 0.5, 0.0, 0.3767], ["Ga", 0.6667, 0.3333, 0.3767], ["Ga", 0.8333, 0.6667, 0.3767], ["Ga", 0.8333, 0.1667, 0.3767], ["N", 0.1667, 0.6667, 0.3631], ["N", 0.3333, 1.0, 0.3631], ["N", 0.1667, 0.1667, 0.3631], ["N", 0.3333, 0.5, 0.3631], ["N", 0.5, 0.8333, 0.3631], ["N", 0.5, 0.3333, 0.3631], ["N", 0.6667, 0.6667, 0.3631], ["N", 0.8333, 1.0, 0.3631], ["N", 0.6667, 0.1667, 0.3631], ["N", 0.8333, 0.5, 0.3631], ["N", 0.0, 0.8333, 0.3631], ["N", 1.0, 0.3333, 0.3631], ["H", 0.3333, 1.0, 0.3413], ["H", 0.1667, 0.1667, 0.3413], ["H", 0.3333, 0.5, 0.3413], ["H", 0.5, 0.8333, 0.3413], ["H", 0.6667, 0.6667, 0.3413], ["H", 0.6667, 0.1667, 0.3413], ["H", 0.8333, 0.5, 0.3413], ["H", 0.0, 0.8333, 0.3413], ["H", 1.0, 0.3333, 0.3413], ["Ga", 0.0012, 0.4998, 0.0004], ["Ga", 0.1692, 0.8355, 0.0012], ["Ga", 0.0046, 0.0035, 0.9949], ["Ga", 0.1723, 0.3366, 0.0002], ["Ga", 0.3373, 0.6701, 0.0031], ["Ga", 0.332, 0.1625, 0.005], ["Ga", 0.5052, 0.4944, 0.0019], ["Ga", 0.6673, 0.8266, 0.0011], ["Ga", 0.499, 0.9984, 0.9985], ["Ga", 0.6694, 0.3289, 0.0011], ["Ga", 0.8344, 0.6621, 0.9951], ["Ga", 0.8317, 0.1588, 0.9997], ["N", 0.169, 0.6662, 0.0139], ["N", 0.334, 0.9962, 0.0152], ["N", 0.1657, 0.1682, 0.0137], ["N", 0.3392, 0.5029, 0.0132], ["N", 0.5018, 0.8328, 0.0144], ["N", 0.5028, 0.3291, 0.0159], ["N", 0.6711, 0.661, 0.0137], ["N", 0.8371, 0.9948, 0.0131], ["N", 0.668, 0.1625, 0.0138], ["N", 0.8349, 0.4986, 0.013], ["N", 0.999, 0.833, 0.0111], ["N", 0.0011, 0.3319, 0.0124], ["Ga", 0.1666, 0.6668, 0.0559], ["Ga", 0.334, 0.9987, 0.0562], ["Ga", 0.1647, 0.1658, 0.0554], ["Ga", 0.3342, 0.5001, 0.0557], ["Ga", 0.5011, 0.8344, 0.0557], ["Ga", 0.5011, 0.3331, 0.0566], ["Ga", 0.6684, 0.6662, 0.0551], ["Ga", 0.8348, 0.9994, 0.0547], ["Ga", 0.6667, 0.1658, 0.0551], ["Ga", 0.8332, 0.5008, 0.0548], ["Ga", 0.9984, 0.8335, 0.0537], ["Ga", 0.9995, 0.3328, 0.0548], ["N", 0.0, 0.5, 0.069], ["N", 0.1667, 0.8333, 0.069], ["N", 0.0, 0.0, 0.069], ["N", 0.1667, 0.3333, 0.069], ["N", 0.3333, 0.6667, 0.069], ["N", 0.3333, 0.1667, 0.069], ["N", 0.5, 0.5, 0.069], ["N", 0.6667, 0.8333, 0.069], ["N", 0.5, 0.0, 0.069], ["N", 0.6667, 0.3333, 0.069], ["N", 0.8333, 0.6667, 0.069], ["N", 0.8333, 0.1667, 0.069], ["Ga", 0.0, 0.5, 0.1107], ["Ga", 0.1667, 0.8333, 0.1107], ["Ga", 0.0, 0.0, 0.1107], ["Ga", 0.1667, 0.3333, 0.1107], ["Ga", 0.3333, 0.6667, 0.1107], ["Ga", 0.3333, 0.1667, 0.1107], ["Ga", 0.5, 0.5, 0.1107], ["Ga", 0.6667, 0.8333, 0.1107], ["Ga", 0.5, 0.0, 0.1107], ["Ga", 0.6667, 0.3333, 0.1107], ["Ga", 0.8333, 0.6667, 0.1107], ["Ga", 0.8333, 0.1667, 0.1107], ["N", 0.1667, 0.6667, 0.1244], ["N", 0.3333, 1.0, 0.1244], ["N", 0.1667, 0.1667, 0.1244], ["N", 0.3333, 0.5, 0.1244], ["N", 0.5, 0.8333, 0.1244], ["N", 0.5, 0.3333, 0.1244], ["N", 0.6667, 0.6667, 0.1244], ["N", 0.8333, 1.0, 0.1244], ["N", 0.6667, 0.1667, 0.1244], ["N", 0.8333, 0.5, 0.1244], ["N", 0.0, 0.8333, 0.1244], ["N", 1.0, 0.3333, 0.1244], ["Ga", 0.1667, 0.6667, 0.1661], ["Ga", 0.3333, 1.0, 0.1661], ["Ga", 0.1667, 0.1667, 0.1661], ["Ga", 0.3333, 0.5, 0.1661], ["Ga", 0.5, 0.8333, 0.1661], ["Ga", 0.5, 0.3333, 0.1661], ["Ga", 0.6667, 0.6667, 0.1661], ["Ga", 0.8333, 1.0, 0.1661], ["Ga", 0.6667, 0.1667, 0.1661], ["Ga", 0.8333, 0.5, 0.1661], ["Ga", 0.0, 0.8333, 0.1661], ["Ga", 1.0, 0.3333, 0.1661], ["N", 0.0, 0.5, 0.1798], ["N", 0.1667, 0.8333, 0.1798], ["N", 0.0, 0.0, 0.1798], ["N", 0.1667, 0.3333, 0.1798], ["N", 0.3333, 0.6667, 0.1798], ["N", 0.3333, 0.1667, 0.1798], ["N", 0.5, 0.5, 0.1798], ["N", 0.6667, 0.8333, 0.1798], ["N", 0.5, 0.0, 0.1798], ["N", 0.6667, 0.3333, 0.1798], ["N", 0.8333, 0.6667, 0.1798], ["N", 0.8333, 0.1667, 0.1798], ["Ga", 0.0, 0.5, 0.2215], ["Ga", 0.1667, 0.8333, 0.2215], ["Ga", 0.0, 0.0, 0.2215], ["Ga", 0.1667, 0.3333, 0.2215], ["Ga", 0.3333, 0.6667, 0.2215], ["Ga", 0.3333, 0.1667, 0.2215], ["Ga", 0.5, 0.5, 0.2215], ["Ga", 0.6667, 0.8333, 0.2215], ["Ga", 0.5, 0.0, 0.2215], ["Ga", 0.6667, 0.3333, 0.2215], ["Ga", 0.8333, 0.6667, 0.2215], ["Ga", 0.8333, 0.1667, 0.2215], ["N", 0.1667, 0.6667, 0.2351], ["N", 0.3333, 1.0, 0.2351], ["N", 0.1667, 0.1667, 0.2351], ["N", 0.3333, 0.5, 0.2351], ["N", 0.5, 0.8333, 0.2351], ["N", 0.5, 0.3333, 0.2351], ["N", 0.6667, 0.6667, 0.2351], ["N", 0.8333, 1.0, 0.2351], ["N", 0.6667, 0.1667, 0.2351], ["N", 0.8333, 0.5, 0.2351], ["N", 0.0, 0.8333, 0.2351], ["N", 1.0, 0.3333, 0.2351], ["H", 0.3333, 1.0, 0.2569], ["H", 0.1667, 0.1667, 0.2569], ["H", 0.3333, 0.5, 0.2569], ["H", 0.5, 0.8333, 0.2569], ["H", 0.6667, 0.6667, 0.2569], ["H", 0.6667, 0.1667, 0.2569], ["H", 0.8333, 0.5, 0.2569], ["H", 0.0, 0.8333, 0.2569], ["H", 1.0, 0.3333, 0.2569], ["O", 0.1906, 0.3745, 0.9607], ["Si", 0.1456, 0.6843, 0.9463], ["O", 0.1234, 0.2417, 0.7756], ["O", 0.5767, 0.6682, 0.6814], ["O", 0.392, 0.6444, 0.6405], ["O", 0.9382, 0.0087, 0.7952], ["O", 0.7746, 0.877, 0.8386], ["O", 0.4908, 0.977, 0.9608], ["O", 0.4538, 0.3661, 0.8694], ["O", 0.4446, 0.2542, 0.9205], ["O", 0.3521, 0.1749, 0.6391], ["O", 0.8687, 0.3009, 0.9119], ["Y", 0.6465, 0.9675, 0.9378], ["Si", 0.2614, 0.5019, 0.9372], ["Y", 0.0008, 0.2121, 0.9319], ["O", 0.3267, 0.9904, 0.8944], ["O", 0.4028, 0.6501, 0.8609], ["O", 0.0915, 0.6854, 0.9147], ["Si", 0.0001, 0.8562, 0.6486], ["Si", 0.6856, 0.3524, 0.7633], ["O", 0.1116, 0.8045, 0.7262], ["Si", 0.5504, 0.76, 0.6582], ["O", 0.8719, 0.1637, 0.8286], ["Y", 0.1192, 0.2219, 0.6755], ["O", 0.3512, 0.1666, 0.966], ["O", 0.6582, 0.8076, 0.9058], ["Si", 0.4758, 0.0456, 0.8804], ["Y", 0.5649, 0.3553, 0.8284], ["Si", 0.9033, 0.3445, 0.6566], ["O", 0.8684, 0.627, 0.7045], ["Y", 0.4081, 0.642, 0.7165], ["O", 0.2402, 0.9666, 0.8267], ["Si", 0.2809, 0.6052, 0.8361], ["O", 0.3395, 0.5919, 0.8062], ["O", 0.6379, 0.5771, 0.8341], ["O", 0.3337, 0.1041, 0.761], ["O", 0.4152, 0.9013, 0.7971], ["O", 0.2769, 0.6485, 0.9515], ["O", 0.5989, 0.2329, 0.7389], ["Y", 0.9646, 0.4692, 0.7146], ["O", 0.3887, 0.318, 0.8066], ["O", 0.9144, 0.0919, 0.8904], ["O", 0.3128, 0.4427, 0.6826], ["O", 0.4041, 0.5341, 0.9215], ["Si", 0.9682, 0.792, 0.7127], ["O", 0.0371, 0.9186, 0.8915], ["O", 0.0085, 0.8812, 0.6826], ["O", 0.8516, 0.4136, 0.7566], ["O", 0.1793, 0.2148, 0.7196], ["O", 0.8513, 0.709, 0.639], ["Si", 0.2409, 0.7925, 0.713], ["Si", 0.7718, 0.7249, 0.8246], ["O", 0.5538, 0.7166, 0.75], ["Si", 0.4925, 0.3011, 0.9538], ["O", 0.632, 0.3391, 0.6373], ["O", 0.5824, 0.007, 0.8956], ["Si", 0.5392, 0.335, 0.8928], ["Y", 0.4921, 0.5544, 0.7839], ["O", 0.9224, 0.5178, 0.8732], ["O", 0.1735, 0.1871, 0.8986], ["O", 0.9046, 0.8608, 0.7326], ["Y", 0.7063, 0.5277, 0.6707], ["Y", 0.7685, 0.882, 0.7603], ["O", 0.666, 0.2832, 0.7953], ["Si", 0.3555, 0.4803, 0.6498], ["O", 0.6363, 0.7932, 0.9633], ["Y", 0.5001, 0.0236, 0.7601], ["O", 0.1902, 0.6277, 0.7082], ["Si", 0.9059, 0.0358, 0.827], ["Si", 0.4961, 0.2326, 0.6573], ["O", 0.7312, 0.064, 0.7623], ["Si", 0.0387, 0.0602, 0.8815], ["Y", 0.2081, 0.0242, 0.9289], ["O", 0.0012, 0.4807, 0.6371], ["O", 0.6415, 0.3143, 0.9614], ["Y", 0.057, 0.7466, 0.8664], ["O", 0.1246, 0.8382, 0.636], ["O", 0.2844, 0.8792, 0.6831], ["O", 0.504, 0.8534, 0.6777], ["O", 0.2334, 0.7292, 0.8375], ["O", 0.5068, 0.3267, 0.6851], ["O", 0.9181, 0.7439, 0.8342], ["Y", 0.302, 0.4277, 0.88], ["O", 0.6034, 0.4421, 0.7613], ["O", 0.1811, 0.8316, 0.9612], ["Y", 0.2097, 0.1129, 0.7959], ["O", 0.8287, 0.2027, 0.6375], ["O", 0.8278, 0.1331, 0.9612], ["O", 0.4644, 0.9679, 0.8496], ["O", 0.3371, 0.4428, 0.7452], ["O", 0.8152, 0.6389, 0.9563], ["O", 0.2114, 0.3568, 0.6348], ["Y", 0.8646, 0.4875, 0.9225], ["Y", 0.5979, 0.85, 0.8679], ["O", 0.0487, 0.0784, 0.8461], ["O", 0.7258, 0.726, 0.792], ["O", 0.0502, 0.3561, 0.7398], ["O", 0.1487, 0.4328, 0.9112], ["O", 0.9961, 0.3187, 0.6809], ["O", 0.4944, 0.4852, 0.6365], ["O", 0.5159, 0.104, 0.6686], ["O", 0.0167, 0.5423, 0.9613], ["O", 0.0467, 0.045, 0.9565], ["O", 0.41, 0.9023, 0.631], ["Si", 0.4254, 0.9366, 0.6646], ["O", 0.8173, 0.3948, 0.6775], ["Y", 0.6422, 0.6452, 0.9336], ["Y", 0.9369, 0.3331, 0.8687], ["Y", 0.4239, 0.2782, 0.732], ["O", 0.5011, 0.4482, 0.963], ["O", 0.3812, 0.8461, 0.7317], ["O", 0.1551, 0.4558, 0.8492], ["Y", 0.902, 0.2436, 0.7787], ["Si", 0.3358, 0.8961, 0.8252], ["O", 0.6675, 0.845, 0.6355], ["Si", 0.1704, 0.3148, 0.7447], ["O", 0.5677, 0.2212, 0.8745], ["O", 0.669, 0.4739, 0.9055], ["O", 0.0089, 0.0023, 0.6372]]}, "structure_after_r2scan": {"lattice_angstrom": [[9.567, 5.524, 0.0], [-9.567, 5.524, 0.0], [0.0, 0.0, 46.902]], "sites_fractional": [["Ga", 0.0032, 0.5011, 0.5991], ["Ga", 0.1675, 0.8374, 0.5989], ["Ga", 0.0015, 0.0049, 0.5976], ["Ga", 0.1699, 0.3378, 0.5961], ["Ga", 0.3415, 0.6732, 0.5989], ["Ga", 0.3348, 0.1686, 0.5995], ["Ga", 0.5026, 0.4996, 0.5968], ["Ga", 0.6704, 0.8378, 0.5971], ["Ga", 0.4917, 0.9932, 0.5973], ["Ga", 0.6625, 0.333, 0.5985], ["Ga", 0.8372, 0.6726, 0.5985], ["Ga", 0.8322, 0.1725, 0.5995], ["N", 0.1716, 0.67, 0.5863], ["N", 0.3306, 0.0028, 0.5841], ["N", 0.1698, 0.1697, 0.5848], ["N", 0.3375, 0.506, 0.584], ["N", 0.5029, 0.8337, 0.5834], ["N", 0.4986, 0.3331, 0.5837], ["N", 0.6692, 0.6686, 0.5848], ["N", 0.8355, 0.0072, 0.5851], ["N", 0.6609, 0.1645, 0.5856], ["N", 0.8335, 0.5015, 0.5861], ["N", 0.9993, 0.8366, 0.5836], ["N", 0.0014, 0.3345, 0.5841], ["Ga", 0.1677, 0.6673, 0.5437], ["Ga", 0.3325, 0.0006, 0.543], ["Ga", 0.1676, 0.1666, 0.543], ["Ga", 0.3341, 0.5014, 0.5426], ["Ga", 0.5, 0.833, 0.5424], ["Ga", 0.4993, 0.3325, 0.5427], ["Ga", 0.6674, 0.6669, 0.543], ["Ga", 0.834, 0.0017, 0.5432], ["Ga", 0.6657, 0.1661, 0.5434], ["Ga", 0.8333, 0.5004, 0.5436], ["Ga", 0.9999, 0.8337, 0.5427], ["Ga", 0.9998, 0.3332, 0.5429], ["N", 0.0, 0.5, 0.5292], ["N", 0.1667, 0.8333, 0.5292], ["N", 0.0, 0.0, 0.5292], ["N", 0.1667, 0.3333, 0.5292], ["N", 0.3333, 0.6667, 0.5292], ["N", 0.3333, 0.1667, 0.5292], ["N", 0.5, 0.5, 0.5292], ["N", 0.6667, 0.8333, 0.5292], ["N", 0.5, 0.0, 0.5292], ["N", 0.6667, 0.3333, 0.5292], ["N", 0.8333, 0.6667, 0.5292], ["N", 0.8333, 0.1667, 0.5292], ["Ga", 0.0, 0.5, 0.4875], ["Ga", 0.1667, 0.8333, 0.4875], ["Ga", 0.0, 0.0, 0.4875], ["Ga", 0.1667, 0.3333, 0.4875], ["Ga", 0.3333, 0.6667, 0.4875], ["Ga", 0.3333, 0.1667, 0.4875], ["Ga", 0.5, 0.5, 0.4875], ["Ga", 0.6667, 0.8333, 0.4875], ["Ga", 0.5, 0.0, 0.4875], ["Ga", 0.6667, 0.3333, 0.4875], ["Ga", 0.8333, 0.6667, 0.4875], ["Ga", 0.8333, 0.1667, 0.4875], ["N", 0.1667, 0.6667, 0.4738], ["N", 0.3333, 1.0, 0.4738], ["N", 0.1667, 0.1667, 0.4738], ["N", 0.3333, 0.5, 0.4738], ["N", 0.5, 0.8333, 0.4738], ["N", 0.5, 0.3333, 0.4738], ["N", 0.6667, 0.6667, 0.4738], ["N", 0.8333, 1.0, 0.4738], ["N", 0.6667, 0.1667, 0.4738], ["N", 0.8333, 0.5, 0.4738], ["N", 0.0, 0.8333, 0.4738], ["N", 1.0, 0.3333, 0.4738], ["Ga", 0.1667, 0.6667, 0.4321], ["Ga", 0.3333, 1.0, 0.4321], ["Ga", 0.1667, 0.1667, 0.4321], ["Ga", 0.3333, 0.5, 0.4321], ["Ga", 0.5, 0.8333, 0.4321], ["Ga", 0.5, 0.3333, 0.4321], ["Ga", 0.6667, 0.6667, 0.4321], ["Ga", 0.8333, 1.0, 0.4321], ["Ga", 0.6667, 0.1667, 0.4321], ["Ga", 0.8333, 0.5, 0.4321], ["Ga", 0.0, 0.8333, 0.4321], ["Ga", 1.0, 0.3333, 0.4321], ["N", 0.0, 0.5, 0.4184], ["N", 0.1667, 0.8333, 0.4184], ["N", 0.0, 0.0, 0.4184], ["N", 0.1667, 0.3333, 0.4184], ["N", 0.3333, 0.6667, 0.4184], ["N", 0.3333, 0.1667, 0.4184], ["N", 0.5, 0.5, 0.4184], ["N", 0.6667, 0.8333, 0.4184], ["N", 0.5, 0.0, 0.4184], ["N", 0.6667, 0.3333, 0.4184], ["N", 0.8333, 0.6667, 0.4184], ["N", 0.8333, 0.1667, 0.4184], ["Ga", 0.0, 0.5, 0.3767], ["Ga", 0.1667, 0.8333, 0.3767], ["Ga", 0.0, 0.0, 0.3767], ["Ga", 0.1667, 0.3333, 0.3767], ["Ga", 0.3333, 0.6667, 0.3767], ["Ga", 0.3333, 0.1667, 0.3767], ["Ga", 0.5, 0.5, 0.3767], ["Ga", 0.6667, 0.8333, 0.3767], ["Ga", 0.5, 0.0, 0.3767], ["Ga", 0.6667, 0.3333, 0.3767], ["Ga", 0.8333, 0.6667, 0.3767], ["Ga", 0.8333, 0.1667, 0.3767], ["N", 0.1667, 0.6667, 0.3631], ["N", 0.3333, 1.0, 0.3631], ["N", 0.1667, 0.1667, 0.3631], ["N", 0.3333, 0.5, 0.3631], ["N", 0.5, 0.8333, 0.3631], ["N", 0.5, 0.3333, 0.3631], ["N", 0.6667, 0.6667, 0.3631], ["N", 0.8333, 1.0, 0.3631], ["N", 0.6667, 0.1667, 0.3631], ["N", 0.8333, 0.5, 0.3631], ["N", 0.0, 0.8333, 0.3631], ["N", 1.0, 0.3333, 0.3631], ["H", 0.3333, 1.0, 0.3413], ["H", 0.1667, 0.1667, 0.3413], ["H", 0.3333, 0.5, 0.3413], ["H", 0.5, 0.8333, 0.3413], ["H", 0.6667, 0.6667, 0.3413], ["H", 0.6667, 0.1667, 0.3413], ["H", 0.8333, 0.5, 0.3413], ["H", 0.0, 0.8333, 0.3413], ["H", 1.0, 0.3333, 0.3413], ["Ga", 0.9995, 0.5004, 0.0002], ["Ga", 0.1681, 0.8357, 0.0007], ["Ga", 0.0027, 0.0039, 0.9952], ["Ga", 0.1703, 0.3372, 0.9999], ["Ga", 0.3371, 0.6708, 0.0033], ["Ga", 0.3305, 0.1625, 0.0048], ["Ga", 0.5035, 0.4944, 0.0017], ["Ga", 0.6658, 0.8269, 0.0007], ["Ga", 0.4984, 0.9985, 0.9985], ["Ga", 0.6675, 0.329, 0.0007], ["Ga", 0.8322, 0.6625, 0.9949], ["Ga", 0.8298, 0.1587, 0.9997], ["N", 0.1682, 0.6666, 0.0137], ["N", 0.3328, 0.9962, 0.015], ["N", 0.1648, 0.1694, 0.0137], ["N", 0.3378, 0.5029, 0.0132], ["N", 0.5014, 0.8335, 0.0145], ["N", 0.5015, 0.3293, 0.0158], ["N", 0.6691, 0.6611, 0.0136], ["N", 0.8354, 0.9947, 0.0132], ["N", 0.6667, 0.1636, 0.0138], ["N", 0.8333, 0.4989, 0.0128], ["N", 0.998, 0.8331, 0.0111], ["N", 0.9999, 0.3326, 0.0124], ["Ga", 0.1664, 0.6669, 0.0557], ["Ga", 0.3338, 0.9987, 0.056], ["Ga", 0.1645, 0.1661, 0.0553], ["Ga", 0.3341, 0.5, 0.0556], ["Ga", 0.5011, 0.8345, 0.0557], ["Ga", 0.5011, 0.3332, 0.0564], ["Ga", 0.6683, 0.6663, 0.0549], ["Ga", 0.8345, 0.9992, 0.0546], ["Ga", 0.6665, 0.1661, 0.0551], ["Ga", 0.8327, 0.5008, 0.0546], ["Ga", 0.9981, 0.8334, 0.0536], ["Ga", 0.9992, 0.3329, 0.0547], ["N", 0.0, 0.5, 0.069], ["N", 0.1667, 0.8333, 0.069], ["N", 0.0, 0.0, 0.069], ["N", 0.1667, 0.3333, 0.069], ["N", 0.3333, 0.6667, 0.069], ["N", 0.3333, 0.1667, 0.069], ["N", 0.5, 0.5, 0.069], ["N", 0.6667, 0.8333, 0.069], ["N", 0.5, 0.0, 0.069], ["N", 0.6667, 0.3333, 0.069], ["N", 0.8333, 0.6667, 0.069], ["N", 0.8333, 0.1667, 0.069], ["Ga", 0.0, 0.5, 0.1107], ["Ga", 0.1667, 0.8333, 0.1107], ["Ga", 0.0, 0.0, 0.1107], ["Ga", 0.1667, 0.3333, 0.1107], ["Ga", 0.3333, 0.6667, 0.1107], ["Ga", 0.3333, 0.1667, 0.1107], ["Ga", 0.5, 0.5, 0.1107], ["Ga", 0.6667, 0.8333, 0.1107], ["Ga", 0.5, 0.0, 0.1107], ["Ga", 0.6667, 0.3333, 0.1107], ["Ga", 0.8333, 0.6667, 0.1107], ["Ga", 0.8333, 0.1667, 0.1107], ["N", 0.1667, 0.6667, 0.1244], ["N", 0.3333, 1.0, 0.1244], ["N", 0.1667, 0.1667, 0.1244], ["N", 0.3333, 0.5, 0.1244], ["N", 0.5, 0.8333, 0.1244], ["N", 0.5, 0.3333, 0.1244], ["N", 0.6667, 0.6667, 0.1244], ["N", 0.8333, 1.0, 0.1244], ["N", 0.6667, 0.1667, 0.1244], ["N", 0.8333, 0.5, 0.1244], ["N", 0.0, 0.8333, 0.1244], ["N", 1.0, 0.3333, 0.1244], ["Ga", 0.1667, 0.6667, 0.1661], ["Ga", 0.3333, 1.0, 0.1661], ["Ga", 0.1667, 0.1667, 0.1661], ["Ga", 0.3333, 0.5, 0.1661], ["Ga", 0.5, 0.8333, 0.1661], ["Ga", 0.5, 0.3333, 0.1661], ["Ga", 0.6667, 0.6667, 0.1661], ["Ga", 0.8333, 1.0, 0.1661], ["Ga", 0.6667, 0.1667, 0.1661], ["Ga", 0.8333, 0.5, 0.1661], ["Ga", 0.0, 0.8333, 0.1661], ["Ga", 1.0, 0.3333, 0.1661], ["N", 0.0, 0.5, 0.1798], ["N", 0.1667, 0.8333, 0.1798], ["N", 0.0, 0.0, 0.1798], ["N", 0.1667, 0.3333, 0.1798], ["N", 0.3333, 0.6667, 0.1798], ["N", 0.3333, 0.1667, 0.1798], ["N", 0.5, 0.5, 0.1798], ["N", 0.6667, 0.8333, 0.1798], ["N", 0.5, 0.0, 0.1798], ["N", 0.6667, 0.3333, 0.1798], ["N", 0.8333, 0.6667, 0.1798], ["N", 0.8333, 0.1667, 0.1798], ["Ga", 0.0, 0.5, 0.2215], ["Ga", 0.1667, 0.8333, 0.2215], ["Ga", 0.0, 0.0, 0.2215], ["Ga", 0.1667, 0.3333, 0.2215], ["Ga", 0.3333, 0.6667, 0.2215], ["Ga", 0.3333, 0.1667, 0.2215], ["Ga", 0.5, 0.5, 0.2215], ["Ga", 0.6667, 0.8333, 0.2215], ["Ga", 0.5, 0.0, 0.2215], ["Ga", 0.6667, 0.3333, 0.2215], ["Ga", 0.8333, 0.6667, 0.2215], ["Ga", 0.8333, 0.1667, 0.2215], ["N", 0.1667, 0.6667, 0.2351], ["N", 0.3333, 1.0, 0.2351], ["N", 0.1667, 0.1667, 0.2351], ["N", 0.3333, 0.5, 0.2351], ["N", 0.5, 0.8333, 0.2351], ["N", 0.5, 0.3333, 0.2351], ["N", 0.6667, 0.6667, 0.2351], ["N", 0.8333, 1.0, 0.2351], ["N", 0.6667, 0.1667, 0.2351], ["N", 0.8333, 0.5, 0.2351], ["N", 0.0, 0.8333, 0.2351], ["N", 1.0, 0.3333, 0.2351], ["H", 0.3333, 1.0, 0.2569], ["H", 0.1667, 0.1667, 0.2569], ["H", 0.3333, 0.5, 0.2569], ["H", 0.5, 0.8333, 0.2569], ["H", 0.6667, 0.6667, 0.2569], ["H", 0.6667, 0.1667, 0.2569], ["H", 0.8333, 0.5, 0.2569], ["H", 0.0, 0.8333, 0.2569], ["H", 1.0, 0.3333, 0.2569], ["O", 0.1845, 0.3758, 0.9605], ["Si", 0.1395, 0.6835, 0.9456], ["O", 0.1195, 0.2383, 0.7753], ["O", 0.5754, 0.6688, 0.6815], ["O", 0.3921, 0.6446, 0.6406], ["O", 0.9257, 0.0129, 0.7954], ["O", 0.7614, 0.8722, 0.8383], ["O", 0.4915, 0.9758, 0.9611], ["O", 0.4465, 0.3632, 0.869], ["O", 0.4381, 0.254, 0.9202], ["O", 0.3522, 0.1736, 0.6391], ["O", 0.8605, 0.2977, 0.9125], ["Y", 0.6442, 0.9667, 0.937], ["Si", 0.2541, 0.4996, 0.9362], ["Y", 0.9948, 0.2108, 0.9319], ["O", 0.3191, 0.9888, 0.8949], ["O", 0.3894, 0.6434, 0.8613], ["O", 0.0829, 0.6843, 0.9143], ["Si", 0.9983, 0.8536, 0.6487], ["Si", 0.6787, 0.3467, 0.7644], ["O", 0.1065, 0.8006, 0.7265], ["Si", 0.5489, 0.7608, 0.6584], ["O", 0.8588, 0.1602, 0.83], ["Y", 0.1161, 0.2224, 0.6755], ["O", 0.3478, 0.165, 0.9659], ["O", 0.6461, 0.8014, 0.9053], ["Si", 0.4666, 0.0419, 0.8804], ["Y", 0.5535, 0.3506, 0.8274], ["Si", 0.9046, 0.3479, 0.6568], ["O", 0.8595, 0.624, 0.7061], ["Y", 0.404, 0.6407, 0.7166], ["O", 0.2233, 0.957, 0.8272], ["Si", 0.2702, 0.5996, 0.8359], ["O", 0.3335, 0.5903, 0.8063], ["O", 0.6222, 0.574, 0.8325], ["O", 0.3284, 0.1048, 0.7612], ["O", 0.401, 0.8977, 0.797], ["O", 0.2701, 0.6472, 0.9496], ["O", 0.5941, 0.2326, 0.739], ["Y", 0.9591, 0.4673, 0.7158], ["O", 0.3745, 0.3105, 0.8073], ["O", 0.9008, 0.0822, 0.892], ["O", 0.312, 0.4433, 0.6828], ["O", 0.3957, 0.5276, 0.9207], ["Si", 0.963, 0.7893, 0.7133], ["O", 0.0272, 0.9135, 0.892], ["O", 0.0037, 0.8739, 0.6827], ["O", 0.8451, 0.4084, 0.7583], ["O", 0.1742, 0.2149, 0.7193], ["O", 0.8499, 0.7067, 0.639], ["Si", 0.2366, 0.7902, 0.7132], ["Si", 0.7602, 0.7215, 0.8243], ["O", 0.5482, 0.7143, 0.7501], ["Si", 0.4874, 0.3001, 0.9534], ["O", 0.6312, 0.3384, 0.6374], ["O", 0.573, 0.0021, 0.8953], ["Si", 0.5321, 0.3324, 0.8924], ["Y", 0.4876, 0.5547, 0.7843], ["O", 0.9126, 0.513, 0.8736], ["O", 0.1621, 0.1821, 0.8986], ["O", 0.9042, 0.8638, 0.733], ["Y", 0.7052, 0.528, 0.6711], ["Y", 0.7612, 0.8813, 0.7596], ["O", 0.6514, 0.2699, 0.7957], ["Si", 0.3555, 0.4807, 0.6501], ["O", 0.6322, 0.7921, 0.963], ["Y", 0.4955, 0.0233, 0.7608], ["O", 0.1853, 0.6253, 0.7083], ["Si", 0.8921, 0.0323, 0.8276], ["Si", 0.4958, 0.2325, 0.6575], ["O", 0.7237, 0.0621, 0.7625], ["Si", 0.0258, 0.0536, 0.8821], ["Y", 0.1995, 0.0218, 0.9289], ["O", 0.0054, 0.4826, 0.6372], ["O", 0.6377, 0.3152, 0.9609], ["Y", 0.0465, 0.7427, 0.8664], ["O", 0.1237, 0.8374, 0.636], ["O", 0.2812, 0.8783, 0.6833], ["O", 0.5008, 0.8528, 0.6779], ["O", 0.2212, 0.7223, 0.8373], ["O", 0.506, 0.3268, 0.6852], ["O", 0.9034, 0.7375, 0.8351], ["Y", 0.2915, 0.4204, 0.8793], ["O", 0.5965, 0.4368, 0.7637], ["O", 0.1767, 0.8306, 0.9608], ["Y", 0.1996, 0.107, 0.7957], ["O", 0.8285, 0.2069, 0.6375], ["O", 0.8236, 0.1313, 0.9615], ["O", 0.4498, 0.9618, 0.8497], ["O", 0.333, 0.4411, 0.7454], ["O", 0.8095, 0.6393, 0.9563], ["O", 0.2108, 0.3575, 0.635], ["Y", 0.8566, 0.4847, 0.9224], ["Y", 0.5839, 0.8427, 0.8677], ["O", 0.0333, 0.0717, 0.8469], ["O", 0.7234, 0.727, 0.7913], ["O", 0.0464, 0.3563, 0.7405], ["O", 0.1399, 0.429, 0.9105], ["O", 0.9941, 0.319, 0.6814], ["O", 0.4935, 0.4847, 0.6366], ["O", 0.5145, 0.1037, 0.6692], ["O", 0.0115, 0.5428, 0.9612], ["O", 0.0421, 0.0448, 0.9569], ["O", 0.4087, 0.9041, 0.6312], ["Si", 0.4225, 0.9364, 0.6649], ["O", 0.8193, 0.3997, 0.6774], ["Y", 0.635, 0.6427, 0.9331], ["Y", 0.9273, 0.3299, 0.8692], ["Y", 0.4201, 0.2781, 0.7324], ["O", 0.4958, 0.4468, 0.9629], ["O", 0.3761, 0.8451, 0.7321], ["O", 0.1442, 0.4493, 0.8484], ["Y", 0.8974, 0.2369, 0.7794], ["Si", 0.3218, 0.8899, 0.8253], ["O", 0.666, 0.8472, 0.6358], ["Si", 0.1663, 0.314, 0.7448], ["O", 0.5594, 0.2171, 0.8745], ["O", 0.6619, 0.4716, 0.9051], ["O", 0.0069, 0.9998, 0.6375]]}, "definitions": "The barrier for holes is the channel's valence edge less the insulator's, and that for electrons is the insulator's conduction edge less the channel's. By our own rule, the glass's valence edge passes over one filled level for every 20 anions, which in oxides usually puts it 0.2 to 0.7 eV under the highest, and with nitrogen can put it further. Its conduction edge passes over up to as many empty levels that are spread over fewer than ten atoms.", "run_times": ["r²SCAN and HSE06 on the channel's crystal (4 atoms): 11 s on 16 vCPUs (Intel Xeon).", "melt, quench and vibrations of the glass with PET-MAD, 6 runs (110 atoms): 1,613 to 2,934 s each on 4 vCPUs (AMD EPYC).", "r²SCAN relaxation of the glass in the DFT code, 6 runs (110 atoms): 93 to 789 s each on 16 vCPUs (AMD EPYC, Intel Xeon).", "levels of the glass in the DFT code, once with HSE06 and twice with dielectric-dependent PBE0, 6 runs (110 atoms): 239 to 396 s each on 16 vCPUs (AMD EPYC, Intel Xeon).", "melt and quench of the insulator on the channel with PET-MAD, 10 runs (287 atoms): 650 to 1,681 s each on 16 vCPUs (AMD EPYC, Intel Xeon).", "r²SCAN relaxation of the stack in the DFT code, 10 runs (377 atoms): 355 to 463 s each on 16 vCPUs (AMD EPYC)."]}